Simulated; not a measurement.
{"formula": "Ti2GaN", "space_group": "P6_3/mmc", "property": "the elastic constants, and the bulk, shear and Young's moduli", "method": {"name": "small strains, starting from the crystal as relaxed in rev-vdW-DF2", "program": "VASP 6.6.1", "run_in": "rev-vdW-DF2", "as_run": ["VASP strained the relaxed crystal, in rev-vdW-DF2."], "in_general": "The cell is strained slightly along each independent direction, its atoms are relaxed, and the elastic constants are read from the stresses, in the ground state's own method and magnetic order. The moduli are Hill's means for a dense polycrystal at 0 K. They say how a perfect crystal gives at first, and nothing of when it yields or breaks. Our DFT code, VASP or ABINIT gives the forces and stresses, and our own scripts fit the constants to them. Outside our DFT code they also relax the atoms, and they correct VASP's stress for its cutoff."}, "notes": ["VASP strained the relaxed crystal, in rev-vdW-DF2."], "values": {"bulk_modulus_in_GPa": 164, "shear_modulus_in_GPa": 112, "Young's_modulus_in_GPa": 274}, "structure": {"cell": {"a": 2.999, "c": 13.242}, "sites": [["Ti", "4f", "1/3", "2/3", 0.5867], ["Ga", "2c", "1/3", "2/3", 0.25], ["N", "2a", 0, 0, 0]], "relaxed_in": "rev-vdW-DF2", "starting_structure": "a calculated one from the Materials Project"}, "notes_on_the_results": {"notes": ["Elastic constants in GPa (atoms relaxed under strains of about 2%, x along a and y in the plane of a and b): C₁₁ = 306, C₁₂ = 81.6, C₁₃ = 103, C₃₃ = 285, C₄₄ = 124.", "A polycrystal, by Hill's mean: bulk modulus 164 GPa, shear modulus 112 GPa, Young's modulus 274 GPa, Poisson's ratio 0.22."]}, "run_times": {"this_calculation": ["The learned potential PET-OMat, finite-difference Hessian to precondition DFT's relaxation, 4 runs (8 atoms): 8 to 9 s each on 4 vCPUs (Intel Xeon), summing to 34 s.", "VASP, rev-vdW-DF2 relaxation in a fixed cell for the elastic constants, 4 runs (8 atoms, 2,645 k-points, 3 steps): 6.8 to 30 min each on 16 vCPUs, summing to 69 min.", "Together these used 19 vCPU-hours."]}}